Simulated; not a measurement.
{"formula": "GaAlO3", "space_group": "Pna2_1", "property": "point defect", "of": {"defect": "Pm on Ga's site", "site": ["Ga", "4a", 0.1811, 0.1495, 0]}, "method": {"name": "r²SCAN supercell at one k-point, searched from several starting structures in PBEsol, corrected for its size, and set against HSE06's band edges, with the 4f electrons of Pm held in the core, as many as Pm³⁺ has", "program": "VASP 6.6.1, with our DFT code for the band edges and the permittivity, and pydefect 0.10.1 for the correction", "known_error": "This sort of defect wasn't checked systematically, but donors' levels deeper than 0.1 eV were 0.4 eV from measured ones on average, and anion vacancies' 0.6 eV; any level at which the 4f shell of Pm gains or loses an electron is missing, and so is any charge that needs one; formation energies were 0.5 eV off for Schottky and Frenkel pairs, nearly all in halides, and a like calculation of neutral oxygen vacancies was 0.8 eV off."}, "notes": ["An electron that might trap itself beside it wasn't sought. Only the nearest neighbours are listed, so longer bonds may be left out.", "The remaining notes are on the crystal's structure and ground state.", "The gap in r²SCAN is typically 20 to 30% too narrow, by our tests."], "caution": "Some of these results are doubtful; see the notes after them.", "structure": {"cell": {"a": 4.94, "b": 8.513, "c": 9.063}, "sites": [["Ga", "4a", 0.1811, 0.1495, 0], ["Ga", "4a", 0.1848, 0.8421, 0.1862], ["Al", "4a", 0.1787, 0.4659, 0.2016], ["Al", "4a", 0.1888, 0.1576, 0.4093], ["O", "4a", 0.0175, 0.6793, 0.0592], ["O", "4a", 0.0301, 0.3359, 0.0597], ["O", "4a", 0.0372, 0.0126, 0.5605], ["O", "4a", 0.1491, 0.8308, 0.8223], ["O", "4a", 0.1511, 0.5073, 0.7909], ["O", "4a", 0.1685, 0.155, 0.7954]], "relaxed_in": "r²SCAN", "starting_structure": "a calculated one from the Materials Project"}, "values": {"stable_charges": null, "transition_levels": null, "formation_energy_with_fermi_level_at_valence_band_top_eV": null, "formation_energy_with_fermi_level_in_mid_gap_eV": null}, "ground_state": {"method": "r²SCAN", "program": "our DFT code", "energy_above_hull_meV_per_atom": 30, "magnetic_order": "none"}, "notes_on_the_results": {"notes": ["Charges from +2 to −2 were calculated, in a supercell of 80 atoms whose images lie 9.8 Å apart. There, at one mean-value k-point, away from Γ, VASP relaxed 20 defect structures with PBEsol, and then, with r²SCAN, the best at each charge that the defect held. A relaxation stops, often at its first step in the second functional, once it is predicted to gain under 4 meV more in the first or 8 meV in the second, and that gain is counted. One that runs out of steps may have up to 50 meV left. The size correction (after Kumagai and Oba) uses a static permittivity of 13.6 to 15.5 by axis. Of two sites it is on the one that is lowest at a charge of 0, by 0.63 eV in PBEsol. Its other charges were started only there, and on another site its levels may differ.", "The band edges are HSE06's, by our DFT code, 5.3 eV apart. Aligned by the mean electrostatic potential, HSE06's valence-band top lies 0.87 eV below r²SCAN's, and its conduction-band bottom 0.26 eV above r²SCAN's, whose gap is 4.15 eV with the supercell's settings. Unless it is said below, a deep level stays put while those edges move, so its depth changes by that edge's shift.", "The defect's levels aren't settled, since at a charge of +2 a run didn't finish or didn't settle.", "The study goes on without counting those runs of the defect, so none of the numbers below is settled. As the Fermi level rises through the gap, the defect's charge goes from +1 to 0. (+1/0) lies 1.37 eV above the valence-band top and 3.91 eV below the conduction-band bottom: its hole traps itself on a single O (one with 3 Al neighbours). That comes from the closed shell's own orbital, counted from the band edge, which avoids the self-interaction that spreads such a carrier. This level moves with that edge, so HSE06's shift is no part of its depth. This study doesn't try the perfect crystal, which may trap a hole as deeply by itself.", "At a charge of 0, it has 4 O at 2.11 to 2.30 Å, where Ga had 4 O at 1.81 to 1.86 Å, and lies 0.6 Å off the site. At a charge of +1 the defect has the trapped hole. 70% of its orbital is on one O, with 18% on another O nearby. The first O's 3 bonds to Al, of 1.79 to 1.84 Å, lengthen by between 0.12 and 0.14 Å. Farther out, one O at 2.81 Å moves most, by 0.33 Å inwards.", "Formation energy, not settled: 2.71 eV with the Fermi level in mid-gap (1.34 eV at the valence-band top and 2.71 eV at the conduction-band bottom), under the conditions of growth that favour the defect most, with chemical potentials, counted from the elements at 0 K, of −8.10 eV for Pm and −3.57 eV for Ga, in equilibrium with solid Ga₂O₃ from the Materials Project and solid Pm₃Ga₅O₁₂ from OQMD. These energies put the crystal 30 meV per atom above its competing phases of other formulas, which is within the functional's error, so it is taken as level with them, which narrows the chemical potentials' range or fixes them.", "At a charge of +1 the defect can capture an electron from the conduction-band bottom, which frees 3.91 eV. Its luminescence isn't settled, since its levels aren't, so these numbers are only for information. The atoms then move, by 2.5 amu^½ Å in mass-weighted distance, and give 1.57 eV to phonons, so the emission peaks at 2.35 eV. Of that relaxation, 0.47 eV is the correction for the cell's size, mostly for the ions' polarisation beyond it. The motion and its forces are only those within the cell. By the forces that set off that motion, the phonons' mean energy is 65 meV, and so the Huang–Rhys factor is 24. That makes the band 0.75 eV wide at half its height in the cold, and 0.81 eV at 300 K. The two states' parabolas cross 0.88 eV up, which is the classical barrier to capture without light. Any error in HSE06's gap passes into these energies.", "At a charge of +2 at least one starting structure didn't settle, or rearranged the whole cell, and is left out. The 4f electrons of Pm are held in the core, so any band edge, level or trapping that they would bring is left out.", "Another form of this crystal is 3 meV per atom lower, so this one may be unstable to a distortion that this supercell can't hold."]}, "run_times": {"this_property": ["Our DFT code, r²SCAN single point (40 atoms, 24 k-points): 20 s on 4 vCPUs (AMD EPYC).", "Our DFT code, HSE06 single point with band energies (40 atoms, 16 k-points, bands at 1 k-point): 2.2 min on 16 vCPUs (AMD EPYC).", "Our DFT code, r²SCAN single point with band energies (40 atoms, 54 k-points, bands at 4 k-points): 14 s on 16 vCPUs (AMD EPYC).", "Our DFT code, r²SCAN DFPT Γ-point phonons, permittivity and Born charges with their ground state (40 atoms, 24 k-points, further k-points of its own for the field's response): 2.5 min on 16 vCPUs (AMD EPYC).", "pydefect, finite-size charge corrections, 26 runs: 2 to 3 s each on 4 vCPUs, summing to 64 s.", "Its runs, timed or not, include those on the perfect crystal, and any on an element, but not those behind its hull of competing phases."]}}